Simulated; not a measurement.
{"formula": "Ca3CeV4O12", "space_group": "Pm", "property": "plasma frequency and Fermi velocity", "method": {"name": "r²SCAN+U (U = 1 eV on Ce and 1 eV on V)", "program": "The DFT code and BoltzTraP2 26.3.1", "known_error": "In our tests on 28 metals, its plasma frequencies missed the measured ones by 13% in the median and were mostly too high, most of all in the magnets Fe and FeSn, at 1.7 and 2.6 times the measured."}, "notes": ["BoltzTraP2 interpolated the bands from 1288 irreducible k-points. The sums over the Fermi surface are at 300 K, without spin–orbit coupling. The plasma frequency is Drude's, unscreened. All electrons are taken to have one mean free path λ, which isn't calculated. Correlations that make electrons heavier are left out.", "These figures depend on the U, and this method can leave a real Mott insulator metallic.", "These are the figures of the magnetic order that is given, and can change much with that order.", "Where Ce's 4f states lie at the Fermi level, their correlation can make the real velocity and plasma frequency far lower.", "The remaining notes are on the crystal's structure and ground state.", "r²SCAN+U can choose the wrong magnetic order, or give one to a crystal that really has none."], "caution": "Some of these results are doubtful; see the notes after them.", "values": {"plasma_frequency_eV": 1.45, "rms_fermi_velocity_1e5_m_per_s": 2.3, "resistivity_times_mean_free_path_1e-16_ohm_m2": 64.0, "lowest_plasma_frequency_eV": 0.05, "highest_plasma_frequency_eV": 1.84, "resistivity_times_mean_free_path_along_best_axis_1e-16_ohm_m2": 39.6, "resistivity_times_mean_free_path_along_worst_axis_1e-16_ohm_m2": null, "spin_polarisation_of_current_percent": -37}, "structure": {"cell": {"a": 5.319, "b": 7.703, "c": 5.395, "beta": 90.1}, "sites": [["Ca", "1a", 0, 0, 0], ["Ca", "1a", 0.491, 0, 0.504], ["Ca", "1b", 0.5026, 0.5, 0.5823], ["Ce", "1b", 0.99, 0.5, 0.0798], ["V", "2c", 0.4946, 0.2449, 0.0426], ["V", "2c", 0.9973, 0.2456, 0.5425], ["O", "1a", 0.5682, 0, 0.0623], ["O", "1a", 0.9222, 0, 0.5547], ["O", "1b", 0.069, 0.5, 0.5306], ["O", "1b", 0.4281, 0.5, 0.0239], ["O", "2c", 0.2112, 0.2161, 0.2452], ["O", "2c", 0.275, 0.213, 0.7491], ["O", "2c", 0.7156, 0.2897, 0.3343], ["O", "2c", 0.7775, 0.2832, 0.8354]], "relaxed_in": "r²SCAN+U (U = 1 eV on Ce and 1 eV on V)", "starting_structure": "a guess, made by putting other elements into another crystal's structure, and relaxing or resizing it with learned potentials"}, "ground_state": {"method": "r²SCAN+U", "program": "dft", "energy_above_hull_meV_per_atom": 0, "magnetic_order": "ferrimagnetic", "kind_of_order_is_decided_in_this_method": false}, "notes_on_the_results": {"notes": ["The plasma frequency is 1.84 eV at 17° from [101], 1.70 at 18° from [10−1] and 0.05 along b, with a root mean square of 1.45.", "The resistivity times λ is 39.6 × 10⁻¹⁶ Ω m² at 5° from the normal to the ab plane, 46.6 at 5° from a and 8900 along b, with a harmonic mean of 64.0. A product of over 999 isn't given as a value, since it is only rough, and the k-mesh's noise can make it far too low.", "The mean plasma frequency is 0.81 eV for the majority spin and 1.20 eV for the minority spin, which add in squares. In these sums the two spins have 0.12 and 0.05 states per eV and atom, with root-mean-square velocities of 1.54 and 3.51 × 10⁵ m/s. With one relaxation time, the current's spin polarisation is 37%, in favour of the minority spin.", "A plasma frequency under 0.2 eV may be mostly the k-mesh's noise.", "The remaining notes are on the crystal's structure and ground state.", "The magnetic order is undecided, since most of the net moment is that of Ce spins, alone or in chains or layers, on which the other spins' couplings largely cancel, and no order was obtained that differs only in that these alternate.", "Against the structure on which the magnetic orders were first compared, the lowest one's relaxation strains the crystal by up to 1.3% and shifts atoms by up to 0.09 Å.", "The crystal comes out as a metal with its U, which suits insulators: a U favours moments, and an order of charges or orbitals that would open a gap can be missed."]}, "run_times": {"this_property": ["r²SCAN+U single point with band energies, 6 runs (20 atoms, 392 k-points, spin-polarised): from 9.4 min (bands at 176 k-points) to 15 min (bands at 320 k-points) on 16 vCPUs (Intel Xeon), summing to 74 min.", "BoltzTraP2, band interpolation and Boltzmann transport, 3 runs (20 atoms, 5 bands): from 2 s (176 irreducible k-points) to 6 s (1,288 irreducible k-points) on 4 vCPUs (Intel Xeon), summing to 11 s.", "Together these used 20 vCPU-hours."]}}